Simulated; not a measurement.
{"formula": "LaAl3(BO3)4", "space_group": "R32", "property": "Raman spectrum", "method": {"name": "harmonic modes at Γ, from force constants, Born charges and Raman tensors by perturbation theory in r²SCAN, with Placzek's formula for a powder's areas at 532 nm and 300 K, off resonance", "program": "The DFT code, with our own scripts for the modes, their symmetries and their areas", "known_error": "In our tests on 40 insulators, half of 110 measured Raman lines were met within 1.4%, and nine in ten within 7%; the line of largest area was the one that is measured strongest in 8 of 10 crystals (whose spectra we took from memory), and no efficiency was set against a measured one."}, "notes": ["Strongest means of largest area. Widths aren't calculated, and a narrow line may stand taller.", "Only a few kinds of bond are examined in naming a mode's motion, so it may also stretch others.", "Stability away from Γ wasn't calculated.", "The remaining notes are on the crystal's structure and ground state.", "The gap in r²SCAN is typically 20 to 30% too narrow, by our tests."], "structure": {"cell": {"a": 9.366, "c": 7.357}, "sites": [["La", "3a", 0, 0, 0], ["Al", "9d", 0.5567, 0, 0], ["B", "3b", 0, 0, 0.5], ["B", "9e", 0.4402, 0, 0.5], ["O", "9e", 0.589, 0, 0.5], ["O", "9e", 0.8514, 0, 0.5], ["O", "18f", 0.0345, 0.2225, 0.195]], "relaxed_in": "r²SCAN", "starting_structure": "a calculated one from the Alexandria database"}, "values": {"lines_allowed_by_symmetry": 26, "strongest_line_cm-1": 1021, "strongest_line_percent_of_area": 25, "strongest_line_efficiency_1e-9_per_cm_per_sr": 11, "total_efficiency_1e-9_per_cm_per_sr": 45, "lines": [{"frequency_cm-1": 107, "symmetry": "E", "area_percent_of_strongest": "<1", "kinetic_energy_and_motion": "La 55%, O 30%"}, {"frequency_cm-1": 209, "symmetry": "E", "area_percent_of_strongest": 15, "kinetic_energy_and_motion": "O 77%; shifts BO₃ groups"}, {"frequency_cm-1": 247, "symmetry": "A1", "area_percent_of_strongest": 2, "kinetic_energy_and_motion": "O 66%, Al 21%; shifts BO₃ groups"}, {"frequency_cm-1": 255, "symmetry": "E", "area_percent_of_strongest": 5, "kinetic_energy_and_motion": "O 71%, Al 20%"}, {"frequency_cm-1": 294, "symmetry": "E", "area_percent_of_strongest": 52, "kinetic_energy_and_motion": "O 71%, Al 17%; turns BO₃ groups"}, {"frequency_cm-1": 331, "symmetry": "E", "area_percent_of_strongest": 11, "kinetic_energy_and_motion": "O 81%"}, {"frequency_cm-1": 367, "symmetry": "E", "area_percent_of_strongest": 1, "kinetic_energy_and_motion": "O 56%, Al 40%"}, {"frequency_cm-1": 373, "symmetry": "A1", "area_percent_of_strongest": 17, "kinetic_energy_and_motion": "O 57%, Al 41%"}, {"frequency_cm-1": 405, "symmetry": "E", "area_percent_of_strongest": 45, "kinetic_energy_and_motion": "O 63%, Al 27%"}, {"frequency_cm-1": 412, "symmetry": "E", "area_percent_of_strongest": 9, "kinetic_energy_and_motion": "O 82%"}, {"frequency_cm-1": 458, "symmetry": "E", "area_percent_of_strongest": 7, "kinetic_energy_and_motion": "O 59%, Al 32%; stretches Al–O"}, {"frequency_cm-1": 467, "symmetry": "E", "area_percent_of_strongest": 3, "kinetic_energy_and_motion": "Al 48%, O 45%; stretches Al–O"}, {"frequency_cm-1": 526, "symmetry": "E", "area_percent_of_strongest": 8, "kinetic_energy_and_motion": "O 56%, Al 42%; stretches Al–O"}, {"frequency_cm-1": 552, "symmetry": "A1", "area_percent_of_strongest": 4, "kinetic_energy_and_motion": "O 59%, Al 35%; stretches Al–O"}, {"frequency_cm-1": 605, "symmetry": "E", "area_percent_of_strongest": 16, "kinetic_energy_and_motion": "O 83%; bends BO₃ groups"}, {"frequency_cm-1": 661, "symmetry": "E", "area_percent_of_strongest": 6, "kinetic_energy_and_motion": "O 82%; bends BO₃ groups"}, {"frequency_cm-1": 670, "symmetry": "A1", "area_percent_of_strongest": 17, "kinetic_energy_and_motion": "O 93%; bends BO₃ groups"}, {"frequency_cm-1": 693, "symmetry": "E", "area_percent_of_strongest": 4, "kinetic_energy_and_motion": "O 74%, B 23%; bends BO₃ groups"}, {"frequency_cm-1": 759, "symmetry": "E", "area_percent_of_strongest": 38, "kinetic_energy_and_motion": "B 53%, O 45%; bends BO₃ groups"}, {"frequency_cm-1": 938, "symmetry": "A1", "area_percent_of_strongest": 3, "kinetic_energy_and_motion": "O 98%; stretches B–O symmetrically"}, {"frequency_cm-1": 985, "symmetry": "E", "area_percent_of_strongest": 2, "kinetic_energy_and_motion": "O 95%; stretches B–O symmetrically"}, {"frequency_cm-1": 1021, "symmetry": "A1", "area_percent_of_strongest": 100, "kinetic_energy_and_motion": "O 99%; stretches B–O symmetrically"}, {"frequency_cm-1": 1215, "symmetry": "E", "area_percent_of_strongest": 2, "kinetic_energy_and_motion": "B 72%, O 26%; stretches B–O antisymmetrically"}, {"frequency_cm-1": 1257, "symmetry": "E", "area_percent_of_strongest": "<1", "kinetic_energy_and_motion": "B 67%, O 32%; stretches B–O antisymmetrically"}, {"frequency_cm-1": 1262, "symmetry": "A1", "area_percent_of_strongest": 6, "kinetic_energy_and_motion": "B 71%, O 28%; stretches B–O antisymmetrically"}, {"frequency_cm-1": 1370, "symmetry": "E", "area_percent_of_strongest": 24, "kinetic_energy_and_motion": "B 72%, O 27%; stretches B–O antisymmetrically"}], "optical_modes_by_where_symmetry_allows_them": {"Raman": "7A1", "infrared": "12A2", "Raman and infrared": "19E"}, "mean_electronic_permittivity": 3.16}, "ground_state": {"method": "r²SCAN", "program": "dft", "energy_above_hull_meV_per_atom": 0, "magnetic_order": "none"}, "notes_on_the_results": {"notes": ["In the vibration at 1021 cm⁻¹, with the largest move of an atom taken as 0.1 Å, the first-order changes of length include +0.05 to +0.10 Å for B–O (1.36 to 1.39 Å long, and changing most at 1.39) and −0.09 to −0.03 Å for Al–O (1.85 to 1.96 Å long, and changing most at 1.85).", "For the three strongest lines, the sites with at least 15% of the kinetic energy are: O3 (59%) and O1 (31%) in the A1 line at 1021 cm⁻¹; O3 (64%) and Al (17%) in the E line at 294 cm⁻¹; O3 (51%) and Al (27%) in the E line at 405 cm⁻¹. An element's sites are numbered in the structure's order.", "Polar modes are given at their transverse frequencies, with only the Raman area that is scattered within about 15 cm⁻¹ of those. Their longitudinal and oblique waves scatter at other frequencies, up to 1472 cm⁻¹, and are left out of the lines, the total and the shares."]}, "run_times": {"this_property": ["r²SCAN DFPT Γ-point phonons, permittivity and Born charges with their ground state (20 atoms, 4×4×4 k-mesh, further k-points of its own for the field's response): 26 s on 16 vCPUs (AMD EPYC).", "r²SCAN DFPT Raman tensors and χ⁽²⁾ with their ground state (20 atoms, 3×3×3 k-mesh, further k-points of its own for the field's response): 23 s on 16 vCPUs (AMD EPYC).", "Together these used 13 vCPU-minutes."]}}